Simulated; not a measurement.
{"formula": "AgTaO3", "space_group": "Cmcm", "property": "electronic permittivity and Born charges", "method": {"name": "HSE06 perturbation theory, with the ions held, on the structure from r²SCAN", "program": "dft", "known_error": "In our tests of HSE06 on 19 crystals without moments, the electronic permittivity was typically 2% from the measured one, and at worst 35% too low."}, "notes": ["The indices and the reflectance, at normal incidence, hold well below the gap and above the vibrations, and the polarisability is by Clausius and Mossotti's relation. A single permittivity is a mean over directions, and the single index and the reflectance follow from the mean electronic permittivity. The principal indices are listed lowest first, and the birefringence is their spread.", "Tensors have x along a and y in the plane of a and b, and a Born tensor is that of the atom at its site's listed position, with a row for each direction of the field. An element's sites are numbered in the structure's order.", "The values leave out spin–orbit coupling.", "The remaining notes are on the crystal's structure and ground state.", "r²SCAN puts Cu's and Ag's filled d levels too high, so such a compound's gap is typically 0.8 to 1.5 eV too narrow, and can close."], "caution": "Some of these results are doubtful; see the notes after them.", "structure": {"cell": {"a": 7.813, "b": 7.874, "c": 7.878}, "sites": [["Ag", "4c", 0, 0.0039, 0.25], ["Ag", "4c", 0, 0.5056, 0.25], ["Ta", "8d", 0.25, 0.25, 0], ["O", "8e", 0.2136, 0, 0], ["O", "8f", 0, 0.2845, 0.0337], ["O", "8g", 0.216, 0.7445, 0.25]], "relaxed_in": "r²SCAN", "starting_structure": "a calculated one from the Open Quantum Materials Database"}, "values": {"electronic_permittivity": 5.33, "refractive_index": 2.31, "principal_refractive_indices": [2.303, 2.309, 2.312], "birefringence": 0.01, "reflectance_below_the_gap": 0.156, "electronic_polarisability_Å3_per_formula_unit": 8.54, "electronic_permittivity_tensor": [[5.3, 0, 0], [0, 5.35, 0], [0, 0, 5.33]], "born_charges_e": [{"site": "Ag1", "mean": 1.46, "tensor": [[1.5, 0, 0], [0, 1.39, 0], [0, 0, 1.49]]}, {"site": "Ag2", "mean": 1.42, "tensor": [[1.29, 0, 0], [0, 1.54, 0], [0, 0, 1.42]]}, {"site": "Ta", "mean": 8.39, "tensor": [[8.35, -0.43, -0.44], [0.5, 8.42, -0.07], [0.47, -0.13, 8.4]]}, {"site": "O1", "mean": -3.29, "tensor": [[-1.83, 0, 0], [0, -6.23, 0], [0, 0.01, -1.81]]}, {"site": "O2", "mean": -3.25, "tensor": [[-6.08, 0, 0], [0, -1.83, -0.04], [0, -0.06, -1.83]]}, {"site": "O3", "mean": -3.29, "tensor": [[-1.83, -0.14, 0], [0.1, -1.82, 0], [0, 0, -6.22]]}]}, "ground_state": {"method": "r²SCAN", "program": "dft", "energy_above_hull_meV_per_atom": 0, "magnetic_order": "none"}, "notes_on_the_results": {"notes": ["The structure's stability wasn't tested in HSE06. In r²SCAN a vibration at Γ is imaginary, at 36i cm⁻¹."]}, "run_times": {"this_property": ["HSE06 single point (20 atoms, 32 k-points): 26 s on 16 vCPUs (AMD EPYC).", "HSE06 DFPT permittivity and Born charges with their ground state (20 atoms, 32 k-points): 10 min on 16 vCPUs (AMD EPYC).", "Together these used 2.9 vCPU-hours."]}}